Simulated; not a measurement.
{"formula": "Eu2MgVO6", "space_group": "C2/m", "property": "electric field gradients and quadrupole couplings", "method": {"name": "r²SCAN", "program": "dft", "known_error": "In our tests on 74 crystals, none a known magnet or with a U, 83 quadrupole couplings lay typically 10% from the measured ones, but small ones can be far off, and in four salts with nearly degenerate d orbitals Fe's Mössbauer splittings were mostly 1.6 to 3 times too large."}, "notes": ["The gradients are for atoms at rest. Vzz is the tensor's principal value of largest size. A coupling is the size of eQVzz/h, for the isotope's tabulated quadrupole moment Q (Stone, IAEA, INDC(NDS)-0833, 2021). A site's number counts its element's sites in the structure's order.", "Spin–orbit coupling is left out, which can move the gradients at and beside Eu. In our tests it moved some heavy elements' by next to nothing, and Bi's in Bi₂Se₃ by over half.", "The gradients are those of the magnetic state, whose order, uneven filling of the orbitals or slight distortion can give a site a gradient or an asymmetry that the structure's symmetry forbids. Where it makes a site's atoms differ, the largest is given. An NQR line leaves out the hyperfine field of that order, which would split it.", "The remaining notes are on the crystal's structure and ground state.", "r²SCAN can make the volume of a compound of divalent Eu 5% too small. It also binds trivalent Eu too weakly, by about 0.6 eV for each Eu atom beyond its usual error, in our test against measurement.", "r²SCAN can choose the wrong magnetic order in a metal."], "caution": "Some of these results are doubtful; see the notes after them.", "structure": {"cell": {"a": 9.371, "b": 5.417, "c": 5.494, "beta": 125.37}, "sites": [["Eu", "4i", 0.2493, 0, 0.7403], ["Mg", "2a", 0, 0, 0], ["V", "2d", 0, 0.5, 0.5], ["O", "4i", 0.2621, 0, 0.1853], ["O", "8j", 0.0424, 0.2577, 0.3042]], "relaxed_in": "r²SCAN", "starting_structure": "a guess, made by putting other elements into another crystal's structure, and relaxing or resizing it with learned potentials"}, "values": {"sites": {"Eu": {"Vzz_1e21_V_per_m2": null}, "Mg": {"Vzz_1e21_V_per_m2": -0.28, "asymmetry": 0.46, "isotope": "25Mg", "quadrupole_coupling_size_MHz": 1.34, "highest_NQR_line_MHz": 0.386}, "V": {"Vzz_1e21_V_per_m2": -0.94, "asymmetry": 0.83, "Vzz_axis": "towards a neighbouring O", "isotope": "51V", "quadrupole_coupling_size_MHz": 1.19, "highest_NQR_line_MHz": 0.235}, "O1": {"Vzz_1e21_V_per_m2": -1.71, "asymmetry": 0.49, "isotope": "17O", "quadrupole_coupling_size_MHz": 1.06, "highest_NQR_line_MHz": 0.305}, "O2": {"Vzz_1e21_V_per_m2": 1.19, "asymmetry": 0.76, "isotope": "17O", "quadrupole_coupling_size_MHz": 0.735, "highest_NQR_line_MHz": 0.202}}}, "ground_state": {"method": "r²SCAN", "program": "dft", "energy_above_hull_meV_per_atom": 39, "magnetic_order": "ferromagnetic"}, "notes_on_the_results": {"notes": ["In 10²¹ V/m², Vzz comes out as −10.8 (asymmetry 0.64) at Eu. That isn't given as a value, since the f shell isn't half full, and this calculation can't be relied on for which of its orbitals are filled.", "By Löwdin's projections, V's d orbitals hold 3.14 electrons, and dxy + dx²−y² − (dxz + dyz)/2 − dz² is −0.02, with z along the axis of Vzz. These counts move charge from anions to cations, so they compare only between sites with like neighbours, and to about 0.03 electron. A positive imbalance makes Vzz more positive, but uneven p orbitals, which aren't counted, often outweigh it.", "At Mg, O1 and O2, a coarser mesh of k-points may change the gradient by up to a quarter, or by 0.04 × 10²¹ V/m² where it is small.", "Where the asymmetry is near 1, Vzz's sign and axis say little.", "The remaining notes are on the crystal's structure and ground state.", "The crystal's relaxation began in space group R-3 with 10 atoms in the primitive cell, and didn't keep that symmetry.", "Its Eu has a moment of about 6 μB, which marks it as trivalent, or nearly so. The real trivalent ion has no moment in its ground state, since its orbital moment, which is left out here, cancels its spin. r²SCAN also puts its one empty majority-spin 4f level at or just above the Fermi level, which closes any real gap or makes it far too narrow.", "r²SCAN puts europium's filled 4f states too high, which often closes a gap, and then makes its magnetic order unreliable. In that functional the crystal's electrons nearly fill whole bands, so the real one may well be a semiconductor."]}, "run_times": {"this_property": ["r²SCAN single point with electric field gradients, 2 runs (10 atoms, spin-polarised): 4.1 min (12×12×12 k-mesh) and 11 min (15×15×15 k-mesh) on 16 vCPUs (Intel Xeon).", "r²SCAN single point (10 atoms, 9×9×9 k-mesh, spin-polarised): 2.0 min on 16 vCPUs (Intel Xeon).", "Together these used 4.6 vCPU-hours."]}}